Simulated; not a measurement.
{"formula": "La4Co2Sn5", "space_group": "C2/m", "property": "electric field gradients and quadrupole couplings", "method": {"name": "r²SCAN", "program": "dft", "known_error": "In our tests on 74 crystals, none a known magnet or with a U, 83 quadrupole couplings lay typically 10% from the measured ones, but small ones can be far off, and in four salts with nearly degenerate d orbitals Fe's Mössbauer splittings were mostly 1.6 to 3 times too large."}, "notes": ["The gradients are for atoms at rest. Vzz is the tensor's principal value of largest size. A coupling is the size of eQVzz/h, for the isotope's tabulated quadrupole moment Q (Stone, IAEA, INDC(NDS)-0833, 2021). A site's number counts its element's sites in the structure's order.", "Spin–orbit coupling is left out, which can move the gradients at and beside Sn. In our tests it moved some heavy elements' by next to nothing, and Bi's in Bi₂Se₃ by over half.", "The gradients are those of the magnetic state, whose order, uneven filling of the orbitals or slight distortion can give a site a gradient or an asymmetry that the structure's symmetry forbids. Where it makes a site's atoms differ, the largest is given. An NQR line leaves out the hyperfine field of that order, which would split it.", "The remaining notes are on the crystal's structure and ground state.", "r²SCAN puts the magnetic metals Cr, Fe and Co too low in energy beside many of their compounds, so one that has been made can seem unstable, most of all where that element is among its competing phases.", "r²SCAN can give a metal moments that are too large, or that the real one lacks, and can choose the wrong order."], "values": {"sites": {"La1": {"Vzz_1e21_V_per_m2": 6.8, "asymmetry": 0.27, "isotope": "139La", "quadrupole_coupling_size_MHz": 33.9, "highest_NQR_line_MHz": 7.21}, "La2": {"Vzz_1e21_V_per_m2": -4.05, "asymmetry": 0.38, "isotope": "139La", "quadrupole_coupling_size_MHz": 20.2, "highest_NQR_line_MHz": 4.25}, "Co": {"Vzz_1e21_V_per_m2": -2.81, "asymmetry": 0.07, "Vzz_axis": "along c", "isotope": "59Co", "quadrupole_coupling_size_MHz": 28.5, "highest_NQR_line_MHz": 6.11}, "Sn1": {"Vzz_1e21_V_per_m2": -24.9, "asymmetry": 0.12}, "Sn2": {"Vzz_1e21_V_per_m2": -18.8, "asymmetry": 0.44}, "Sn3": {"Vzz_1e21_V_per_m2": 15.5, "asymmetry": 0.08}}}, "structure": {"cell": {"a": 14.589, "b": 4.675, "c": 11.191, "beta": 129.34}, "sites": [["La", "4i", 0.0647, 0, 0.725], ["La", "4i", 0.3338, 0, 0.7193], ["Co", "4i", 0.2272, 0, 0.1432], ["Sn", "2a", 0, 0, 0], ["Sn", "4i", 0.3484, 0, 0.0237], ["Sn", "4i", 0.3752, 0, 0.4464]], "relaxed_in": "r²SCAN", "starting_structure": "a calculated one from the Materials Project"}, "ground_state": {"method": "r²SCAN", "program": "dft", "energy_above_hull_meV_per_atom": 52, "magnetic_order": "antiferromagnetic"}, "notes_on_the_results": {"notes": ["By Löwdin's projections, Co's d orbitals hold 7.77 electrons, and dxy + dx²−y² − (dxz + dyz)/2 − dz² is −0.12, with z along the axis of Vzz. These counts move charge from anions to cations, so they compare only between sites with like neighbours, and to about 0.03 electron. A positive imbalance makes Vzz more positive, but uneven p orbitals, which aren't counted, often outweigh it.", "At La1, La2, Sn1, Sn2 and Sn3, a coarser mesh of k-points may change the gradient by up to a quarter, or by 0.04 × 10²¹ V/m² where it is small."]}, "run_times": {"this_property": ["r²SCAN single point with electric field gradients, 2 runs (22 atoms, spin-polarised): 2.1 min (192 k-points) and 3.9 min (405 k-points) on 16 vCPUs (AMD EPYC).", "r²SCAN single point (22 atoms, 192 k-points, spin-polarised): 2.2 min on 16 vCPUs (AMD EPYC).", "Together these used 2.2 vCPU-hours."]}}